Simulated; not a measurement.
{"formula": "ZnSnAs2", "space_group": "I-42d", "property": "the electronic permittivity and Born charges in a chosen functional, on the same structure", "method": {"name": "the electrons' response, starting from the crystal as relaxed in r²SCAN+rVV10", "program": "our DFT code", "settings": {"functional": "pbesol"}, "in_general": "Perturbation theory in the chosen functional, with no U, gives the electrons' response to a uniform field, with local fields and exchange and correlation. The structure and magnetic order stay the ground state's, so a difference between functionals is the electrons' alone. Against about 20 crystals' measurements, the mean permittivity in PBEsol was typically 10% high, in r²SCAN 4% high and in HSE06 2% off, more at narrow gaps. Our DFT code, or in a repeat VASP, gives the permittivity and the Born charges, and our own scripts impose the crystal's symmetry and the charges' sum rule, and take square roots for the indices."}, "values": {"electronic_permittivity_in_PBEsol": null, "refractive_index_in_PBEsol": null, "birefringence_in_PBEsol": null}, "structure": {"cell": {"a": 5.84, "c": 11.715}, "sites": [["Zn", "4a", 0, 0, 0], ["Sn", "4b", 0, 0, 0.5], ["As", "8d", 0.2262, 0.25, 0.125]], "relaxed_in": "r²SCAN+rVV10", "starting_structure": "a measured one from the Crystallography Open Database"}, "notes_on_the_results": {"notes": ["Electronic permittivity: no result. In PBEsol the crystal has no gap, or almost none, and so no permittivity."]}, "run_times": {"this_calculation": ["Our DFT code, PBEsol single point (8 atoms, 200 k-points): 9 s on 4 vCPUs (Intel Xeon)."]}}